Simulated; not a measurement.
{"formula": "Ba8As4Br3Cl", "space_group": "R-3m", "property": "vacancy", "of": {"defect": "Ba vacancy", "site": ["Ba", "18h", 0.1655, 0.8345, 0.5922], "charge": 0}, "method": {"name": "r²SCAN+rVV10 supercell, relaxed in a fixed cell", "program": "dft", "known_error": "In 25 pure metals the vacancy's energy was 0.3 eV from the measured one on average and up to 1.1 eV off, and five vacancies other than O's in compounds with a gap were 0.2 to 1.1 eV too low; no alloy or metallic compound was checked, and of magnetic compounds only two oxides, whose O vacancies were 0.3 and 0.9 eV too high."}, "notes": ["It is in a supercell of 64 atoms that repeats every 13.4 Å.", "In the compound the chemical potential of Ba is at most its element's, and wherever it is lower, the vacancy costs less by as much.", "Only the neutral defect was calculated, though in a crystal with a gap a charged one may cost less.", "An element's sites are numbered in the order in which the structure lists them.", "The remaining notes are on the crystal's structure and ground state.", "The gap in r²SCAN+rVV10 is typically 20 to 30% too narrow, by our tests."], "caution": "Some of these results are doubtful; see the notes after them.", "structure": {"cell": {"a": 9.505, "c": 23.044}, "sites": [["Ba", "6c", 0, 0, 0.2595], ["Ba", "18h", 0.1655, 0.8345, 0.5922], ["As", "3a", 0, 0, 0], ["As", "9e", 0.5, 0, 0], ["Br", "9d", 0.5, 0, 0.5], ["Cl", "3b", 0, 0, 0.5]], "relaxed_in": "r²SCAN+rVV10", "starting_structure": "a calculated one from the Alexandria database"}, "values": {"formation_energy_with_its_atom_put_in_its_element_eV": 4.81, "the_same_with_no_atom_moved_eV": 5.04, "element_as": "bcc Ba (space group Im-3m)", "change_of_net_moment_muB": 2.0}, "ground_state": {"method": "r²SCAN+rVV10", "program": "dft", "energy_above_hull_meV_per_atom": 2, "magnetic_order": "none"}, "notes_on_the_results": {"notes": ["Those differ slightly, which adds to the error of any difference between the runs, and can by itself fail a check.", "Of the sites that DFT relaxed, the cheapest is Ba2.", "Relaxing moves the nearest atoms: 3 As by 0.07 Å outwards; 1 Cl by 0.29 Å outwards; 2 Br by 0.13 Å outwards.", "The crystal's gap in r²SCAN+rVV10 is 1.31 eV, and the vacancy leaves 2.0 empty states in it, about 0.5 eV above the valence band.", "A learned potential (PET-OMat) gave DFT its first guesses, and found no other low minimum by pushing the atoms around this vacancy. Seven further starting structures for DFT had a new bond between two of the vacancy's anions. Those gave no clearly lower form. Also relaxed: Ba1 from its first guess, 0.03 eV higher (its largest move is Br's 0.14 Å); Ba2 from a starting structure with bonded anions, 0.58 eV higher (its largest move is As's 1.81 Å, its shortest new contact is As–As at 2.56 Å and its highest filled level lies about 0.5 eV above the valence band); Ba1 from a starting structure with bonded anions, 0.66 eV higher (its largest move is As's 1.02 Å, its shortest new contact is As–As at 2.74 Å and its highest filled level lies about 0.4 eV above the valence band); Ba2 from a starting structure with bonded anions, 0.66 eV higher."]}, "run_times": {"this_property": ["The learned potential PET-OMat, relaxations of a supercell with a vacancy (63 atoms, 2 defect positions): 46 s on 16 vCPUs (AMD EPYC).", "r²SCAN+rVV10 relaxation in a fixed cell, 16 runs (4 k-points): from 20 s (63 atoms, 4 steps) to 4.0 min (63 atoms, spin-polarised, 5 steps) on 16 vCPUs, summing to 29 min.", "r²SCAN+rVV10 single point, 31 runs (63 atoms, spin-polarised): from 17 s to 3.5 min (both of those: 4 k-points) on 16 vCPUs, summing to 36 min.", "r²SCAN+rVV10 single point, 2 runs (16 atoms): 12 s (16 k-points) and 18 s (32 k-points) on 4 vCPUs (Intel Xeon).", "r²SCAN+rVV10 single point, with its SCF unconverged, 3 runs (63 atoms, 4 k-points, spin-polarised): 12 to 27 min each on 16 vCPUs, summing to 52 min.", "r²SCAN+rVV10 single point, 3 runs (63 atoms, 4 k-points, spin-polarised): 19 to 30 min each on 32 vCPUs (Intel Xeon), summing to 72 min.", "Together these used 70 vCPU-hours.", "Its runs, timed or not, include those on the perfect crystal, but not any shared ones behind its element's energy."]}}